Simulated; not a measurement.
{"formula": "Ag2InS3", "space_group": "Cc", "property": "band gap", "method": {"name": "HSE06, without phonons or spin–orbit coupling", "program": "dft", "known_error": "In our tests HSE06 closed several narrow gaps, of up to 0.3 eV, and an optical one of 0.75 eV. A zero can also be false where the real crystal has a lower symmetry."}, "notes": ["The calculation keeps the crystal's symmetry, so it could miss a gap that needs orbitals or charges to order, or atoms to pair."], "structure": {"cell": {"a": 7.056, "b": 12.339, "c": 6.973, "beta": 108.89}, "sites": [["Ag", "4a", 0, 0.0836, 0], ["Ag", "4a", 0.0159, 0.2502, 0.5027], ["In", "4a", 0.0205, 0.415, 0.0116], ["S", "4a", 0.3881, 0.0804, 0.133], ["S", "4a", 0.3893, 0.2487, 0.627], ["S", "4a", 0.3894, 0.4155, 0.1262]], "relaxed_in": "r²SCAN", "starting_structure": "a calculated one from the Open Quantum Materials Database"}, "values": {"band_gap_eV": 0.0, "band_gap_with_spin_orbit_eV": null}, "ground_state": {"method": "r²SCAN", "program": "dft", "energy_above_hull_meV_per_atom": 78, "band_gap_eV": 0.0, "magnetic_order": "none"}, "notes_on_the_results": {"notes": ["HSE06 with spin–orbit coupling wasn't run, since so plain a metal would have no gap with it either."]}, "run_times": {"this_property": ["HSE06 single point with band energies (12 atoms, 4×4×4 k-mesh, bands at 5 k-points): 56 s on 16 vCPUs (AMD EPYC).", "HSE06 single point (12 atoms, 4×4×4 k-mesh): 43 s on 16 vCPUs (AMD EPYC).", "Together these used 26 vCPU-minutes."]}}